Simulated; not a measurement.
{"formula": "MnPd4", "space_group": "I4/m", "property": "shifts of the vibrations at Γ with pressure", "method": {"name": "harmonic modes at Γ, from force constants by displacements in r²SCAN, in cells with 2% less and more volume, with the shape and atoms relaxed, in the same magnetic order", "program": "The DFT code, with our own scripts for the modes and their slopes", "known_error": "In our only test on a metal, Sb, the slope was nearly twice the measured one, while in 14 insulators without moments, half of 62 measured slopes, all under 10 cm⁻¹ per GPa, were met within 0.4."}, "notes": ["A Grüneisen parameter is −d ln ν/d ln V, and a slope is that times the frequency over the bulk modulus, both at zero pressure and 0 K.", "In our tests, two codes' Grüneisen parameters differed by up to 0.15 for lines above 170 cm⁻¹, and mostly by up to 0.4 for those from 90 to 150, and none under 90 was compared. For a line near 90 cm⁻¹ that pressure softens fast, they were −5.9 and −4.4.", "In our tests on 20 non-magnetic metals in r²SCAN, 1.5 times the k-points along each axis changed the highest line's Grüneisen parameter by 3% or less in 18, and by 10 and 14% in the other two.", "The k-points can move a metal's low modes far: in our tests a denser mesh raised one by half in one metal, and made a large imaginary one real in another.", "The remaining notes are on the crystal's structure and ground state.", "A non-collinear magnetic order, of which none was calculated, may be lower.", "r²SCAN can give a metal moments that are too large, or that the real one lacks, and can choose the wrong order."], "caution": "Some of these results are doubtful; see the notes after them.", "structure": {"cell": {"a": 6.155, "c": 3.932}, "sites": [["Mn", "2a", 0, 0, 0], ["Pd", "8h", 0.2009, 0.3987, 0]], "relaxed_in": "r²SCAN", "starting_structure": "a calculated one, made by putting other elements into a structure from the Materials Project or the Crystallography Open Database and relaxing it with the learned potential PET-OMat"}, "values": {"highest_mode_slope_cm-1_per_GPa": 3.0, "highest_mode_gruneisen_parameter": 2.52, "least_gruneisen_parameter_of_modes_from_50_cm-1": 2.2, "modes": [{"frequency_cm-1": 121, "symmetry": "Ag", "allowed_in": "Raman", "gruneisen_parameter": 2.7, "slope_cm-1_per_GPa": 2.0, "kinetic_energy_and_motion": "Pd 100%"}, {"frequency_cm-1": 121, "symmetry": "Bg", "allowed_in": "Raman", "gruneisen_parameter": 2.2, "slope_cm-1_per_GPa": 1.6, "kinetic_energy_and_motion": "Pd 100%"}, {"frequency_cm-1": 146, "symmetry": "Eu", "allowed_in": "infrared", "gruneisen_parameter": 2.2, "slope_cm-1_per_GPa": 1.9, "kinetic_energy_and_motion": "Pd 70%, Mn 30%"}, {"frequency_cm-1": 153, "symmetry": "Bu", "allowed_in": "neither Raman nor infrared", "gruneisen_parameter": 2.6, "slope_cm-1_per_GPa": 2.4, "kinetic_energy_and_motion": "Pd 100%"}, {"frequency_cm-1": 166, "symmetry": "Eg", "allowed_in": "Raman", "gruneisen_parameter": 2.5, "slope_cm-1_per_GPa": 2.5, "kinetic_energy_and_motion": "Pd 100%"}, {"frequency_cm-1": 173, "symmetry": "Au", "allowed_in": "infrared", "gruneisen_parameter": 2.42, "slope_cm-1_per_GPa": 2.5, "kinetic_energy_and_motion": "Mn 89%"}, {"frequency_cm-1": 188, "symmetry": "Eu", "allowed_in": "infrared", "gruneisen_parameter": 2.62, "slope_cm-1_per_GPa": 3.0, "kinetic_energy_and_motion": "Mn 59%, Pd 41%"}, {"frequency_cm-1": 192, "symmetry": "Ag", "allowed_in": "Raman", "gruneisen_parameter": 2.5, "slope_cm-1_per_GPa": 2.9, "kinetic_energy_and_motion": "Pd 100%"}, {"frequency_cm-1": 197, "symmetry": "Bg", "allowed_in": "Raman", "gruneisen_parameter": 2.52, "slope_cm-1_per_GPa": 3.0, "kinetic_energy_and_motion": "Pd 100%"}], "bulk_modulus_GPa": 165, "percent_change_of_axes_for_1_percent_of_volume": {"a": 0.33, "c": 0.33}}, "ground_state": {"method": "r²SCAN", "program": "dft", "energy_above_hull_meV_per_atom": 9, "magnetic_order": "antiferromagnetic"}, "notes_on_the_results": {"notes": ["If it's really a metal, free electrons largely hide the infrared lines.", "A separate calculation of its harmonic spectrum, by frozen waves, found no imaginary mode at its own wavevectors."]}, "run_times": {"this_property": ["r²SCAN relaxation in a fixed cell, 7 runs (10 atoms, 576 k-points, spin-polarised): from 10 s (1 step) to 19 s (3 steps) on 16 vCPUs (AMD EPYC), summing to 1.7 min.", "r²SCAN finite-difference Γ-point phonons with their ground state, 3 runs (10 atoms, 576 k-points, spin-polarised): 8.4 to 9.8 min each on 16 vCPUs (AMD EPYC), summing to 28 min.", "Together these used 7.9 vCPU-hours."]}}